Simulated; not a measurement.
{"formula": "Ag3Mg4F12", "space_group": "Im-3", "property": "magnetic moments under pressure", "method": {"name": "r²SCAN, from cells of slightly less and more volume with the shape and atoms relaxed, at 0 K", "program": "dft", "known_error": "In our tests of r²SCAN on three strongly magnetic metals, the net moment's fall with pressure was within 12% of the measured one in two of them, but three times too small in YFe₂, and in 29 crystals whose d ln m/d ln V was 1 or more, another meta-GGA found no magnetic order in half, and typically differed by a factor of two in the rest."}, "notes": ["The remaining notes are on the crystal's structure and ground state.", "Without a U, r²SCAN can turn an insulating oxide or halide with moments into a metal.", "r²SCAN can give a metal moments that are too large, or that the real one lacks, and can choose the wrong order."], "caution": "The crystal's structure or ground state is in some doubt; see the notes after the results.", "values": {"log_moment_slope_with_log_volume": 0.05, "hydrostatic_bulk_modulus_GPa": 92.2}, "structure": {"cell": {"a": 7.762}, "sites": [["Ag", "6b", 0, 0.5, 0.5], ["Mg", "8c", 0.25, 0.25, 0.25], ["F", "24g", 0, 0.2131, 0.2924]], "relaxed_in": "r²SCAN", "starting_structure": "a calculated one from the Alexandria database"}, "ground_state": {"method": "r²SCAN", "program": "dft", "energy_above_hull_meV_per_atom": 22, "magnetic_order": "ferromagnetic", "kind_of_order_is_decided_in_this_method": false}, "notes_on_the_results": {"notes": ["With 2% less and more volume (steps of 0.02 in ln V), and the shape and atoms relaxed, in the same magnetic order, the pressure changes by +1.92 and −1.76 GPa, which is a bulk modulus of 92.2 GPa.", "The integral of the spin density's size, which is 0.06 μB per atom, changes by −0.09% when squeezed and by +0.09% when stretched, so d ln m/d ln V is 0.05. The net moment doesn't change.", "The remaining notes are on the crystal's structure and ground state.", "The magnetic order is undecided, since the lowest states are too close to rank with confidence."]}, "run_times": {"this_property": ["r²SCAN relaxation in a fixed cell, 3 runs (19 atoms, 8×8×8 k-mesh, spin-polarised): from 15 s (1 step) to 22 s (3 steps) on 16 vCPUs (AMD EPYC), summing to 56 s."]}}